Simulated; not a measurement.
{"formula": "YZrAu", "space_group": "P2_1/m", "property": "magnetic ground state among collinear orders", "method": {"name": "r²SCAN", "program": "dft", "known_error": "On metals with no moment on V to Ni or in an f shell in our tests, it told rightly whether a magnet has a net moment or is an antiferromagnet in 4 of 7, gave moments to 7 of 18 that have no magnetic order, and made weak magnets' moments several times too large. Its competing phases and elements may have used any of our builds. Put on one zero, their energies agreed within 0.13 meV per atom in nine of ten, but about one magnetic run in fifty ended in another state."}, "notes": ["The moments are spins alone, and a site's is that within a sphere whose radius is about 0.4 of its atom's shortest bond.", "The values with spin–orbit coupling rest on a further run, with no atom moved and the spins started along c. All the others leave it out.", "The polarisation is averaged over about 0.1 eV."], "caution": "Some of these results are doubtful; see the notes after them.", "structure": {"cell": {"a": 3.722, "b": 4.71, "c": 8.222, "beta": 93.75}, "sites": [["Y", "2e", 0.2191, 0.25, 0.1497], ["Zr", "2e", 0.7554, 0.25, 0.5281], ["Au", "2e", 0.278, 0.25, 0.7832]], "relaxed_in": "r²SCAN", "starting_structure": "a calculated one from the Alexandria database"}, "values": {"magnetic_order": "ferromagnetic", "kind_of_order_is_decided_in_this_method": false, "net_moment_μB_per_formula_unit": 0.35, "magnetisation_T": 0.056, "site_moments_μB": {"Zr": 0.25}, "spin_polarisation_at_fermi_level_percent": 6, "with_spin_orbit": {"sizes_of_spin_moments_μB": {"Zr": 0.25}, "net_spin_moment_μB_per_formula_unit": 0.36}, "without_it_on_the_same_k_points": {"sizes_of_spin_moments_μB": {"Zr": 0.26}, "net_spin_moment_μB_per_formula_unit": 0.37}, "list_of_orders": [{"order": "parallel spins", "energy_meV_per_magnetic_atom": 0}, {"order": "spins opposed in none of the Zr–Zr pairs at 3.04 Å and all at 8.20 Å", "energy_meV_per_magnetic_atom": 0.3}, {"order": "spins opposed in half of the Zr–Zr pairs at 3.04 Å and half at 8.20 Å (0.2 μB on Zr)", "energy_meV_per_magnetic_atom": 3.5}, {"order": "no moments", "energy_meV_per_magnetic_atom": 8.9}]}, "ground_state": {"method": "r²SCAN", "program": "dft", "energy_above_hull_meV_per_atom": 81}, "notes_on_the_results": {"notes": ["By their coarse meshes of k-points, the list's energies can be several meV off.", "The magnetic order is undecided, since the lowest states are too close to rank with confidence. One of them has opposed spins and no net moment, and the values are for another. DFT often gives a metal weak moments that the real one lacks, so this one's may not be real.", "No state is clearly lower than this one, of those found from 11 collinear starts. The list's distances and energies, per Zr, are from rougher runs with fewer k-points, on the structure relaxed from parallel spins. With the full k-points, and relaxed only where that promised a gain, the best other state lies 0.3 meV per Zr lower. That is so slight that parallel spins are shown by convention."]}}